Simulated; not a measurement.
{"material": "amorphous Sb₃₄P₁₄Te₅₂", "family": "infrared chalcogenide glasses", "design": {"base": "Te", "second": "P", "second_percent": 14, "third": "Sb", "third_percent": 34, "fourth": null, "fourth_percent": 0}, "nominal_atomic_percent": {"P": 14.0, "Sb": 34.0, "Te": 52.0}, "method": "One cell of this glass, which learned potentials quenched from the melt and DFT then relaxed. One cell's values scatter about the glass's. The melts were cooled under a load, which was chosen to bring six trial glasses near their measured densities. So fast a quench leaves more disorder than a real glass has, and the composition may really crystallise or unmix. VASP then calculated the cells in r²SCAN+rVV10 at one k-point, without spin. A cell counts as relaxed if no force is over 0.15 eV/Å. A learned potential proposes how the ions follow a strain or a field, and directions in which it slides are pinned. That can leave one cell's modulus a fifth too high. The moduli are Voigt's averages, an upper bound. Neighbours are counted within 0.4 Å of the sum of their covalent radii but not across four-membered rings, and their means are over the atoms. The mean bond length averages each kind of bond's median. The formation energy is from the elements' crystals and molecules, whose runs had their own cutoff and k-meshes, with no correction. The electrons' responses are plain r²SCAN's. The spectrum is of independent electrons on a finer mesh, with the empty bands raised by HSE06's shift. Tauc's line is fitted where α is 100,000 to 400,000 per cm. The index is at 1550 nm, from that spectrum alone. The index leaves out the defects' absorption, below the Tauc gap or under 0.25 eV in r²SCAN. A nearly gapless cell's index can be a fifth from the others'.", "check_against_measurements": {"summary": "Against measurements on chalcogenide films and glasses, this method's mean error, and its root-mean-square error in a change, were: density 3% low and 4% (32 cases, and 1 with no value); Young's modulus 14% low and 20% (32 cases); index 7% high and 11% (18 cases); dielectric constant κ 4% high and 24% (8 cases, and 2 with no value); Tauc gap 22% low and 29% (27 cases). Over amorphous materials of all sorts, they were 1% high and 2% for 50 bond lengths, and 1% high and 13% for 53 coordination numbers. Between like materials the Tauc gap did no better than predicting no change. There were too few cases to judge dielectric constant κ. No formation energy or thermal conductivity was compared.", "properties": {"density": {"bar": "met", "least_change_taken_as_resolved": "10%"}, "Young's modulus": {"bar": "missed, with an error in a change of 20%, against a bar of 13% and 44% for predicting no change", "least_change_taken_as_resolved": "22%"}, "refractive index": {"bar": "missed, with an error in a change of 11%, against a bar of 3.5% and 22% for predicting no change", "least_change_taken_as_resolved": "13%"}, "mean bond length": {"bar": "missed, with an error in a change of 2.7% among films, against a bar of 2% and 22% for predicting no change", "least_change_taken_as_resolved": "4%"}, "mean coordination number": {"bar": "missed, with an error in a change of 13% (15% among films), against a bar of 10% and 69% for predicting no change", "least_change_taken_as_resolved": "17%"}}, "failed": {"Tauc gap, between like materials": "an error in a change of 29%, against a bar of 9% and 24% for predicting no change"}}, "atoms_in_the_cell": {"P": 14, "Sb": 34, "Te": 52}, "density_g_per_cm3": 5.596, "youngs_modulus_gpa": 22.443, "mean_coordination": 2.8, "mean_bond_length_angstrom": 2.804, "formation_energy_ev_per_atom": 0.029, "static_dielectric_constant": 46.973, "refractive_index": 5.077, "tauc_gap_ev": 0.661, "bulk_modulus_gpa": 17.23, "shear_modulus_gpa": 8.747, "electronic_dielectric_constant": 21.247, "hse06_gap_between_levels_at_gamma_ev": 0.779, "failures": [], "structure_from_the_learned_potential": {"cubic_cell_side_angstrom": 14.667, "positions_angstrom": {"P": [[9.524, 4.621, 6.454], [8.707, 9.124, 4.156], [11.237, 8.071, 6.628], [11.414, 7.022, 4.682], [10.781, 10.217, 6.173], [11.808, 3.57, 4.333], [8.28, 6.273, 5.773], [8.54, 9.605, 6.356], [10.919, 1.826, 5.357], [9.069, 2.964, 5.022], [11.605, 5.147, 5.875], [9.277, 6.978, 3.947], [9.13, 7.65, 7.278], [10.748, 9.969, 3.975]], "Sb": [[9.539, 9.305, 12.351], [2.822, 7.702, 6.283], [11.664, 0.47, 13.769], [11.338, 1.683, 8.118], [1.678, 13.132, 6.312], [0.154, 6.031, 3.017], [6.762, 7.905, 9.097], [6.293, 5.074, 8.547], [12.599, 8.828, 9.077], [6.003, 4.452, 14.616], [7.46, 14.591, 9.196], [10.038, 5.572, 14.114], [9.256, 0.074, 11.464], [12.653, 13.047, 5.94], [1.871, 0.499, 2.442], [14.384, 9.711, 5.014], [3.504, 5.567, 11.247], [13.116, 3.336, 1.065], [0.922, 1.607, 9.432], [0.68, 7.619, 13.659], [2.645, 0.768, 13.266], [6.584, 0.059, 0.061], [7.31, 10.43, 1.86], [6.642, 7.412, 14.33], [9.009, 2.896, 2.184], [12.415, 12.368, 1.493], [11.286, 13.04, 10.148], [3.679, 9.637, 0.752], [11.788, 7.466, 12.678], [5.099, 11.201, 7.086], [0.51, 12.345, 14.036], [3.95, 12.477, 10.892], [5.362, 2.28, 3.715], [13.801, 4.817, 10.91]], "Te": [[9.238, 8.236, 0.579], [2.909, 13.042, 0.792], [14.123, 11.252, 7.642], [11.785, 3.288, 13.138], [6.046, 4.085, 11.19], [3.009, 6.068, 3.699], [11.261, 0.874, 1.937], [12.583, 9.513, 0.938], [0.82, 7.12, 10.746], [3.393, 6.953, 14.425], [3.678, 2.277, 1.063], [5.744, 8.196, 2.513], [11.819, 5.839, 1.673], [0.809, 4.861, 0.402], [14.369, 3.925, 8.287], [9.798, 13.976, 7.513], [6.612, 4.707, 2.746], [5.546, 12.28, 3.17], [12.815, 0.816, 10.674], [14.456, 0.571, 6.62], [4.426, 8.506, 10.67], [5.879, 10.715, 13.988], [9.122, 2.652, 9.577], [14.377, 12.677, 3.588], [8.655, 12.972, 13.816], [7.145, 12.475, 5.425], [3.592, 14.565, 4.676], [8.011, 2.442, 13.945], [3.693, 13.881, 8.289], [3.042, 3.677, 5.139], [5.8, 8.536, 6.313], [5.196, 0.221, 11.781], [2.542, 10.068, 4.722], [1.741, 3.139, 11.821], [8.006, 6.961, 11.711], [11.403, 6.277, 10.115], [6.999, 2.187, 6.174], [13.667, 9.979, 11.482], [10.096, 10.071, 9.464], [0.426, 9.029, 2.045], [14.311, 3.269, 4.149], [7.643, 0.488, 2.774], [14.473, 0.687, 14.564], [14.608, 7.15, 6.281], [2.161, 10.165, 12.988], [3.629, 2.117, 8.267], [11.918, 11.786, 12.719], [2.734, 9.712, 8.799], [10.22, 12.324, 3.301], [3.413, 5.153, 8.391], [1.206, 13.461, 11.412], [6.776, 11.631, 9.368]]}}, "structure_relaxed_by_dft": {"cubic_cell_side_angstrom": 14.927, "positions_angstrom": {"P": [[9.671, 4.711, 6.437], [8.975, 9.268, 4.197], [11.438, 8.161, 6.819], [11.731, 7.132, 4.887], [10.984, 10.299, 6.326], [11.907, 3.558, 4.381], [8.532, 6.411, 5.701], [8.74, 9.734, 6.39], [11.012, 1.896, 5.523], [9.168, 3.006, 5.06], [11.823, 5.162, 5.937], [9.684, 7.165, 3.988], [9.265, 7.754, 7.277], [11.02, 10.151, 4.103]], "Sb": [[9.653, 9.257, 12.659], [2.947, 7.83, 6.474], [12.18, 0.549, 13.311], [11.345, 1.695, 8.216], [1.658, 13.427, 6.564], [0.108, 6.203, 2.918], [6.933, 7.971, 9.228], [6.212, 5.158, 8.598], [12.844, 8.965, 9.413], [5.972, 4.472, 0.067], [7.603, 14.889, 9.533], [10.232, 5.569, 14.318], [9.518, 14.807, 11.711], [12.856, 13.362, 6.053], [1.696, 0.367, 2.737], [14.609, 9.769, 5.364], [3.516, 5.823, 11.48], [13.318, 3.353, 0.886], [1.123, 1.806, 9.756], [0.757, 8.04, 13.836], [2.609, 0.988, 13.931], [6.652, 0.111, 14.765], [7.456, 10.626, 1.836], [6.672, 7.423, 14.461], [9.2, 2.735, 1.994], [12.737, 12.696, 1.714], [11.386, 12.944, 10.409], [3.773, 9.82, 0.739], [11.948, 7.495, 12.982], [5.408, 11.535, 7.196], [0.763, 12.531, 14.096], [4.245, 12.931, 11.043], [5.362, 2.357, 3.867], [14.147, 4.975, 11.343]], "Te": [[9.226, 8.092, 0.601], [2.944, 13.414, 0.858], [14.205, 11.559, 7.828], [11.949, 3.353, 12.989], [6.016, 4.27, 11.267], [2.962, 6.189, 3.645], [11.405, 0.989, 1.604], [13.015, 9.914, 0.944], [0.84, 7.391, 11.017], [3.401, 7.17, 14.591], [3.202, 2.496, 1.469], [5.831, 8.4, 2.422], [11.894, 5.705, 1.686], [0.659, 5.181, 0.274], [14.56, 3.996, 8.71], [10.266, 14.01, 7.741], [6.654, 4.722, 2.788], [5.709, 12.383, 3.284], [13.262, 0.32, 10.713], [14.615, 0.571, 6.841], [4.597, 8.632, 10.818], [5.955, 10.986, 14.295], [9.119, 2.657, 9.647], [14.772, 12.71, 3.721], [8.673, 13.217, 13.93], [7.357, 12.76, 5.48], [3.563, 14.751, 4.857], [8.008, 2.588, 14.066], [3.767, 14.267, 8.461], [3.176, 3.958, 5.292], [5.976, 8.786, 6.517], [5.523, 0.482, 11.64], [2.445, 10.347, 5.157], [1.76, 3.271, 12.168], [8.163, 6.887, 11.919], [11.709, 6.392, 10.364], [7.18, 2.082, 6.232], [13.873, 10.274, 11.801], [10.231, 10.04, 9.712], [0.409, 9.127, 2.269], [14.322, 3.152, 3.811], [7.63, 0.472, 2.607], [14.785, 0.632, 14.874], [0.102, 7.255, 6.641], [2.4, 10.432, 13.05], [3.613, 2.333, 8.416], [11.963, 11.834, 13.144], [2.956, 9.742, 8.863], [10.482, 12.513, 3.455], [3.335, 5.35, 8.589], [1.542, 13.906, 11.724], [6.973, 11.836, 9.523]]}}, "run_times": ["melt and quench on a learned NEP in LAMMPS, and an anneal on PET-MAD-S 1.6, 6 runs (100 atoms): 796 to 1,068 s each on 4 vCPUs (AMD EPYC).", "r²SCAN+rVV10 relaxation in VASP, 6 runs (100 atoms): 800 to 2,171 s each on 16 vCPUs (AMD EPYC, Intel Xeon).", "r²SCAN response to a field in VASP, 4 runs (100 atoms): 1,385 to 7,873 s each on 16 vCPUs (AMD EPYC, Intel Xeon).", "r²SCAN+rVV10 elastic constants in VASP, 6 runs (100 atoms): 929 to 1,639 s each on 16 vCPUs (AMD EPYC, Intel Xeon).", "HSE06 levels in VASP, 4 runs (100 atoms): 223 to 250 s each on 16 vCPUs (AMD EPYC).", "r²SCAN optical spectrum in VASP, 4 runs (100 atoms): 510 to 893 s each on 16 vCPUs (AMD EPYC, Intel Xeon).", "r²SCAN+rVV10 force constants in VASP, 3 runs (100 atoms): 533 to 821 s each on 16 vCPUs (AMD EPYC, Intel Xeon)."]}